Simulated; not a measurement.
{"formula": "Rh2TiTe3", "space_group": "P2_1/m", "property": "one free layer's structure and bands, and the energy to peel it off the crystal", "method": {"name": "r²SCAN+rVV10", "program": "dft", "known_error": "In our tests its exfoliation energies lay within the wide scatter of measurements for three crystals and 35% under the one measurement for a fourth, and of gapless layers only graphene has been compared, whose work function it put 0.3 eV too low."}, "notes": ["The layer's values leave out spin–orbit coupling.", "The shortest contact between the crystal's layers is Te–Te.", "The layer was relaxed with about 14 Å of vacuum between its images, keeping its symmetry, and wasn't tested for distortions or unstable vibrations. Its cell is converged to about 0.3% by its stress, with any steps made between relaxations in fixed cells.", "The space group and the ground state are the bulk crystal's, as are the sizes of the errors in the later notes, though their warnings about the method hold for the layer too."], "structure": {"free_layer": {"layer_group_in_its_standard_setting": "p2_1/m11", "cell": {"a": 4.033, "b": 10.854, "gamma": 90.0}, "columns": ["element", "x", "y", "height_Å"], "atoms": [["Rh", 0.75, 0.9611, -0.798], ["Rh", 0.75, 0.5843, -0.03], ["Rh", 0.25, 0.4157, 0.03], ["Rh", 0.25, 0.0389, 0.798], ["Ti", 0.25, 0.8027, -0.256], ["Ti", 0.75, 0.1973, 0.256], ["Te", 0.75, 0.7426, -2.002], ["Te", 0.25, 0.0836, -1.793], ["Te", 0.75, 0.3817, -1.56], ["Te", 0.25, 0.6183, 1.56], ["Te", 0.75, 0.9164, 1.793], ["Te", 0.25, 0.2574, 2.002]], "relaxed_in": "r²SCAN+rVV10"}, "bulk_crystal": {"cell": {"a": 7.301, "b": 4.033, "c": 10.049, "beta": 104.4}, "sites": [["Rh", "2e", 0.0457, 0.25, 0.426], ["Rh", "2e", 0.5888, 0.25, 0.0856], ["Ti", "2e", 0.1712, 0.25, 0.7064], ["Te", "2e", 0.5524, 0.25, 0.814], ["Te", "2e", 0.7228, 0.25, 0.5049], ["Te", "2e", 0.9583, 0.25, 0.1538]], "relaxed_in": "r²SCAN+rVV10", "starting_structure": "a calculated one from the Alexandria database"}}, "values": {"exfoliation_energy_meV_per_Å2": 29.0, "exfoliation_energy_meV_per_atom": 106, "layer_band_gap_eV": 0.0, "layer_states_at_fermi_level_per_eV_per_atom": 0.65, "layer_work_function_eV": 4.58, "layer_magnetic_order": "none", "layer_thickness_between_outermost_nuclei_Å": 4.0, "layer_strain_when_freed_percent": 0.0, "layer_spacing_in_the_crystal_Å": 6.55, "shortest_contact_between_layers_Å": 3.62}, "ground_state": {"method": "r²SCAN+rVV10", "program": "dft", "energy_above_hull_meV_per_atom": 128, "magnetic_order": "none"}, "run_times": {"this_property": ["r²SCAN+rVV10 single point, 14 runs (12 atoms): from 17 s (70 k-points, cell with vacuum) to 91 s (700 k-points) on 16 vCPUs (Intel Xeon), summing to 11 min.", "r²SCAN+rVV10 relaxation in a fixed cell (12 atoms, 70 k-points, cell with vacuum, 7 steps): 37 s on 16 vCPUs (Intel Xeon).", "r²SCAN+rVV10 single point with band energies (12 atoms, 70 k-points, bands at 122 k-points, cell with vacuum): 39 s on 16 vCPUs (Intel Xeon).", "Together these used 3.4 vCPU-hours."]}}